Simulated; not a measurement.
{"formula": "Cs4NaHf3H2F19", "space_group": "P2_1/m", "property": "effective masses", "method": {"name": "r²SCAN without spin–orbit coupling or phonons, as the bare bands' conductivity masses, averaged over each edge's carriers at 300 K", "program": "The DFT code and BoltzTraP2 26.3.1"}, "notes": ["A carrier's mass is the harmonic mean over directions.", "The distance to the next band is the least at one k-point, among the states within 0.1 eV of the edge.", "A density-of-states mass gives the effective density of states at 300 K, and can lie under the conductivity mass where a band isn't parabolic.", "Values are capped at 50 mₑ. A heavier mass is only rough, and the interpolation's noise can make it far too light.", "The remaining notes are on the crystal's structure and ground state.", "The gap of a halide in r²SCAN is typically 25 to 35% too narrow, by our tests."], "caution": "Some of these results are doubtful; see the notes after them.", "values": {"electron_mass_mₑ": 5.1, "electron_masses_by_direction_mₑ": {"along b": 4.6, "at 4° from a": 4.7, "at 4° from the normal to the ab plane": 6.1}, "electron_density_of_states_mass_mₑ": 2.5, "effective_density_of_conduction_states_at_300_K_per_cm3": 1e+20, "conduction_bottom_at": "Γ", "distance_to_the_next_conduction_band_eV": 0.0, "hole_mass_mₑ": "over 50", "hole_masses_by_direction_mₑ": {"at 4° from a": "over 50", "along b": "over 50", "at 4° from the normal to the ab plane": "over 50"}, "hole_density_of_states_mass_mₑ": 23, "effective_density_of_valence_states_at_300_K_per_cm3": 2.7e+21, "valence_top_at": "Γ", "distance_to_the_next_valence_band_eV": 0.0}, "structure": {"cell": {"a": 11.512, "b": 6.859, "c": 13.229, "beta": 110.25}, "sites": [["Cs", "2e", 0.0243, 0.25, 0.4278], ["Cs", "2e", 0.4685, 0.25, 0.0848], ["Cs", "2e", 0.6377, 0.25, 0.4234], ["Cs", "2e", 0.8549, 0.25, 0.0755], ["Na", "2e", 0.2356, 0.25, 0.2489], ["Hf", "2e", 0.2702, 0.25, 0.7522], ["Hf", "2e", 0.5826, 0.25, 0.7443], ["Hf", "2e", 0.905, 0.25, 0.7541], ["H", "2e", 0.1196, 0.25, 1.0008], ["H", "2e", 0.3672, 0.25, 0.4976], ["F", "2e", 0.0062, 0.25, 0.9192], ["F", "2e", 0.0947, 0.25, 0.7721], ["F", "2e", 0.196, 0.25, 0.0645], ["F", "2e", 0.2879, 0.25, 0.4373], ["F", "2e", 0.4807, 0.25, 0.5805], ["F", "2e", 0.5871, 0.25, 0.8968], ["F", "2e", 0.7167, 0.25, 0.6559], ["F", "2e", 0.7792, 0.25, 0.8413], ["F", "2e", 0.9041, 0.25, 0.6025], ["F", "4f", 0.0848, 0.0401, 0.2401], ["F", "4f", 0.1808, 0.0516, 0.6391], ["F", "4f", 0.3038, 0.0531, 0.8722], ["F", "4f", 0.3769, 0.0327, 0.2602], ["F", "4f", 0.4161, 0.08, 0.7347]], "relaxed_in": "r²SCAN", "starting_structure": "a calculated one from the Materials Project"}, "ground_state": {"method": "r²SCAN", "program": "dft", "energy_above_hull_meV_per_atom": 0, "magnetic_order": "none"}, "notes_on_the_results": {"notes": ["Holes, whose edge lies at Γ: 140 mₑ at 4° from a, 440 along b and 760 at 4° from the normal to the ab plane, with a harmonic mean of 290. Their density-of-states mass, with all bands and valleys, is 22.5 mₑ. At the edge's own wavevector, the next band lies 0.02 eV lower. Among the states within 0.1 eV of the edge, that vertical distance falls to zero."], "on_the_method": {"known_error": "We have no test on bands as narrow as its electrons' and holes', whose masses depend strongly on the functional, and whose real carriers often hop as small polarons."}}, "run_times": {"this_property": ["r²SCAN single point with band energies, 8 runs (58 atoms, 12 k-points): from 23 s (bands at 20 k-points) to 4.1 min (bands at 160 k-points) on 16 vCPUs, summing to 15 min.", "BoltzTraP2, band interpolation and Boltzmann transport (58 atoms, 30 bands, 301 irreducible k-points): 13 s on 4 vCPUs (Intel Xeon).", "Together these used 3.9 vCPU-hours."]}}